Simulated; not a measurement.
{"formula": "CaMg2Bi2", "space_group": "P-3m1", "property": "relaxed structure and ground state", "method": {"name": "PBE", "program": "VASP 6.6.1", "in_general": "The crystal is relaxed with density functional theory in VASP, a plane-wave PAW code, using PBE, a GGA functional, with spin. DFT starts from a learned potential's guess (PET-MAD or PET-OMat) where that lies near the starting structure, and from the starting structure too where the guess goes far. A few collinear magnetic orders are tried wherever a moment survives, and the relaxation keeps the starting symmetry unless such an order lowers it. All this is at 0 K, for perfectly ordered crystals, without zero-point energy, spin–orbit coupling, a Hubbard U or long-range dispersion forces. VASP gives the energies, forces and stresses, and our own optimiser moves the atoms and the cell, with the stress corrected for the finite cutoff.", "caveats": ["Spin–orbit coupling, which is left out, may narrow or close this gap. In our tests on 266 insulators with bismuth, pooled over methods from PBE and r²SCAN to hybrids and G₀W₀, it took 0.45 eV off the gap in the median, and up to 1.7."]}, "structure": {"cell": {"a": 4.791, "c": 7.716}, "sites": [["Ca", "1a", 0, 0, 0], ["Mg", "2d", "1/3", "2/3", 0.3721], ["Bi", "2d", "1/3", "2/3", 0.7607]], "relaxed_in": "PBE", "starting_structure": "a measured one from the Crystallography Open Database", "before_relaxation": {"space_group": "P-3m1", "cell": {"a": 4.724, "c": 7.651}, "sites": [["Ca", "1a", 0, 0, 0], ["Mg", "2d", "1/3", "2/3", 0.3699], ["Bi", "2d", "1/3", "2/3", 0.7587]]}}, "values": {"volume_Å3_per_atom": 30.68, "density_g_per_cm3": 5.48, "formation_energy_eV_per_atom": -0.551, "band_gap_eV": 0.43, "least_direct_gap_eV": 0.43, "magnetic_order": "none"}, "measured": ["Measured at 173 K: a = 4.724 Å and c = 7.651 Å (May et al., Inorganic Chemistry, 2011; COD 4326718). The relaxed volume is 3.7% larger. In the measured cell, the relaxed fractional coordinates put every atom within 0.02 Å of its measured place."], "notes_on_the_results": {"notes": ["Relaxed CaMg₂Bi₂: space group P-3m1, 5 atoms in the primitive cell, 30.68 Å³ per atom, 5.48 g/cm³", "Neighbours: Ca has 6 Bi at 3.33 Å [octahedron]. Mg has 4 Bi (3 at 2.95 and 1 at 3.00 Å) and 3 Mg at 3.40 Å. Bi has 4 Mg (3 at 2.95 and 1 at 3.00 Å) and 3 Ca at 3.33 Å. The shortest Ca–Mg distance is 3.99 Å.", "Formation energy: −0.551 eV per atom, from fcc Ca (space group Fm-3m), hcp Mg (space group P6_3/mmc) and rhombohedral Bi (space group R-3m).", "Magnetism: no moments survive from a start with parallel spins.", "Band gap (PBE): 0.43 eV, direct, at Γ. Spin–orbit coupling, which is left out, may narrow or close this gap. In our tests on 266 insulators with bismuth, pooled over methods from PBE and r²SCAN to hybrids and G₀W₀, it took 0.45 eV off the gap in the median, and up to 1.7."]}, "run_times": {"this_calculation": ["VASP, PBE single point, 2 runs (5 atoms): 23 s (36 k-points, spin-polarised, light settings) and 36 s (196 k-points) on 16 vCPUs (Intel Xeon).", "The learned potential PET-OMat, finite-difference Hessian to precondition DFT's relaxation (5 atoms): 11 s on 4 vCPUs (AMD EPYC).", "VASP, PBE relaxation (5 atoms, 75 k-points, 3 steps): 40 s on 16 vCPUs (Intel Xeon).", "VASP, PBE single point with band energies, 3 runs (5 atoms, 196 k-points): from 31 s (bands at 5 k-points) to 2.0 min (bands at 155 k-points) on 16 vCPUs (AMD EPYC), summing to 3.4 min.", "Together these used 81 vCPU-minutes."]}}